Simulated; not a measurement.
{"formula": "Sc2Te3", "space_group": "C2/m", "property": "surface energy and band edges", "of": {"face": "(1 0 -1)", "termination": "Sc2Te3, with Sc2Te3 at 2.92 Å beneath it as cut"}, "method": {"name": "r²SCAN+rVV10 on a slab, with HSE06 for the band edges that are marked so", "program": "dft", "known_error": "In our tests on ten faces, ionisation energies were on average 0.4 eV off in HSE06 and 0.8 in r²SCAN, and up to 1.1 and 1.7 too low (MgO), and seven faces' affinities 0.3 and 0.4 eV off on average, and up to 0.9 and 1.2; the surface energy is untested."}, "notes": ["The cut breaks 7.9 Sc–Te (2.90 to 2.93 Å) bonds per nm², for the two new faces together.", "The slab is bare and stoichiometric. A learned potential (PET-OMat) chose its cut and starting positions, from which r²SCAN+rVV10 relaxed it, with its middle held. A reconstruction may have been missed.", "The remaining notes are on the crystal's structure and ground state.", "With spin–orbit coupling a gap in r²SCAN+rVV10 is usually too narrow, so it needn't be nearer the real one than the gap without."], "caution": "Some of these results are doubtful; see the notes after them.", "values": {"surface_energy_J_per_m2": 0.51, "ionisation_energy_eV": 4.88, "electron_affinity_eV": 4.67, "ionisation_energy_hse06_eV": 5.0, "electron_affinity_hse06_eV": 4.44, "gap_at_face_eV": 0.2, "tensile_surface_stress_averaged_over_directions_N_per_m": 0.8, "outer_atoms_move_out_from_slab_middle_A": {"Te": {"least": 0.0, "greatest": 0.4}, "Sc": -0.18}}, "structure": {"cell": {"a": 7.126, "b": 12.337, "c": 7.16, "beta": 109.52}, "sites": [["Sc", "2a", 0, 0, 0], ["Sc", "2d", 0, 0.5, 0.5], ["Sc", "4g", 0, 0.3355, 0], ["Te", "4i", 0.2483, 0, 0.7453], ["Te", "8j", 0.2491, 0.3336, 0.7496]], "relaxed_in": "r²SCAN+rVV10", "starting_structure": "a calculated one from the Alexandria database", "slab": {"atoms": 60, "thickness_A": 17.5, "surface_cell": {"a": 8.24, "b": 12.34, "gamma": 90.0}}}, "ground_state": {"method": "r²SCAN+rVV10", "program": "dft", "energy_above_hull_meV_per_atom": 0, "magnetic_order": "none"}, "notes_on_the_results": {"notes": ["The values leave out spin–orbit coupling, which takes the crystal's gap from 0.20 to 0.00 eV, and can move both band edges. If it inverts the bands, the real face may have states that cross the gap.", "The remaining notes are on the crystal's structure and ground state.", "In r²SCAN+rVV10, a gap as narrow as this crystal's is often half the real one, or less.", "Spin–orbit coupling takes the ground state's density of states at the Fermi level from 0.00 to 0.02 per eV per atom."]}, "run_times": {"this_property": ["The learned potential PET-OMat, first guess at the structure, which DFT may not use (10 atoms): 8 s on 4 vCPUs (Intel Xeon).", "The learned potential PET-OMat, screening and relaxations of candidate slabs, 3 runs (at most 128 atoms): from 36 s (1 face) to 5.4 min (17 faces) on 16 vCPUs (AMD EPYC), summing to 6.6 min.", "r²SCAN+rVV10 relaxation in a fixed cell, 6 runs (cell with vacuum): from 30 s (30 atoms, 16 k-points, 4 steps) to 69 s (60 atoms, 6 k-points, 5 steps) on 16 vCPUs (AMD EPYC), summing to 4.5 min.", "r²SCAN+rVV10 single point, 11 runs: from 8 s (10 atoms, 144 k-points) to 58 s (60 atoms, 12 k-points, cell with vacuum) on 16 vCPUs (AMD EPYC), summing to 4.5 min.", "r²SCAN+rVV10 single point (10 atoms, 96 k-points): 12 s on 4 vCPUs (AMD EPYC).", "r²SCAN+rVV10 single point with band energies, 3 runs (cell with vacuum): from 58 s (40 atoms, 16 k-points, bands at 20 k-points) to 92 s (60 atoms, 12 k-points, bands at 14 k-points) on 16 vCPUs (AMD EPYC), summing to 3.8 min.", "r²SCAN+rVV10 single point with band energies, 2 runs (10 atoms, bands at 1 k-point): 13 s (63 k-points) and 13 s (4×4×4 k-mesh) on 4 vCPUs (AMD EPYC).", "HSE06 single point with band energies (10 atoms, 63 k-points, bands at 2 k-points): 38 s on 16 vCPUs (AMD EPYC).", "HSE06 single point, 3 runs (cell with vacuum): from 69 s (30 atoms, 9 k-points) to 2.2 min (40 atoms, 4 k-points) on 16 vCPUs (AMD EPYC), summing to 5.0 min.", "Together these used 6.7 vCPU-hours.", "These runs were for 3 cuts of its faces together."]}}